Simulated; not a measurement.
{"formula": "CaSn3Te4", "space_group": "Cmmm", "property": "Bader charges", "method": {"name": "r²SCAN+rVV10, with Bader's analysis of the density", "program": "our DFT code", "known_error": "In our tests on over 100 crystals, our DFT code's and VASP's mean charges of an element differed by 0.01 e in the median, and by about 0.3 e at most, in perchlorates, where our DFT code's match a calculation with all the electrons."}, "notes": ["Sites are numbered by element in the order of the structure's list, and are given only where an element's atoms differ by 0.05 e or more.", "A Bader charge is not an oxidation state: in a salt it's usually smaller, and in an alloy it also counts how the atoms share the space.", "Our own script averages the atoms' charges, and gives any maximum of the density on a bond between two like atoms of a non-metal or metalloid to those atoms.", "The values leave out spin–orbit coupling.", "The remaining notes are on the crystal's structure and ground state.", "With spin–orbit coupling a gap in r²SCAN+rVV10 is usually too narrow, so it needn't be nearer the real one than the gap without."], "caution": "The crystal's structure or ground state is in some doubt; see the notes after the results.", "structure": {"cell": {"a": 9.003, "b": 12.719, "c": 4.484}, "sites": [["Ca", "2a", 0, 0, 0], ["Sn", "2b", 0.5, 0, 0], ["Sn", "4f", 0.25, 0.25, 0.5], ["Te", "4h", 0.2488, 0, 0.5], ["Te", "4i", 0, 0.2494, 0]], "relaxed_in": "r²SCAN+rVV10", "starting_structure": "a calculated one from the Alexandria database"}, "values": {"mean_charges_e": {"Ca": 1.45, "Sn": 0.73, "Te": -0.91}, "charges_of_unlike_sites_e": {"Sn1": 0.79, "Sn2": 0.7, "Te1": -0.98, "Te2": -0.84}, "mean_basin_volumes_Å3": {"Ca": 15.0, "Sn": 25.8, "Te": 41.1}}, "ground_state": {"method": "r²SCAN+rVV10", "program": "our DFT code", "energy_above_hull_meV_per_atom": 30, "magnetic_order": "none"}, "notes_on_the_results": {"notes": ["The remaining notes are on the crystal's structure and ground state.", "In r²SCAN+rVV10, a gap as narrow as this crystal's is often half the real one, or less."]}, "run_times": {"this_property": ["Our DFT code, r²SCAN+rVV10 single point with Bader charges (8 atoms, 144 k-points): 19 s on 4 vCPUs (AMD EPYC)."]}}